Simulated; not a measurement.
{"step": "Al(N(CH3)2)Cl2* → Al(N(CH3)2)Cl* + Cl*", "face": "NiAl(100)", "about": "Part of a network of reactions for the thermal atomic layer deposition of NiAl on itself. The slab was cut from the crystal at rev-vdW-DF2's lattice (a = 2.881 Å), and is 8.6 Å thick, with its lowest 57% of atoms held and Al outermost. In rev-vdW-DF2 its surface energy is 26% above that of the lowest face that was tried, (110), at chemical potentials midway between those of the film's equilibria with its two neighbouring solids. In rev-vdW-DF2's tests of this slab with Cl, CO and an adatom, a finer k-mesh than the energies' moved an energy of adsorption by up to 0.02 eV (1.4%), a wider cell (where the site was the same) by 0.007 eV (0.4%), and more held layers by 0.03 eV (1.9%), where the percentages are of those energies' mean size.", "method": "Plane-wave PAW DFT in our DFT code. rev-vdW-DF2 made the structures and vibrations, from starts that learned potentials proposed, and r²SCAN+rVV10, optB88-vdW and RPBE are single points on those structures. optB88-vdW is close kin to rev-vdW-DF2, so their agreement shows little, and RPBE has no dispersion, so it binds large fragments too weakly. A star marks what is adsorbed. Each fragment is alone in its cell on a clean face, where a film that grows is crowded and rough. Energies are electronic, with no zero-point energy unless they say so. The slab is Al48Ni36, with its lowest 48 atoms held, in a cell of 1.00 nm² by 25 Å, with a dipole correction. Its k-mesh is 2×2 shifted for structures and 3×3 shifted for energies, which are extrapolated from a Gaussian smearing of 0.2 eV. Each energy had a search for lower electronic states. rev-vdW-DF2's also tested for a magnet, and the other methods have spin only where it found one. Wavenumbers are with the slab held still, so by the reduced mass the stretch of a bond to one of its atoms is too low, by up to about half where that atom is much the lighter. Reactants and products are each at their lowest found, and apart, from runs that aren't among those timed here. Free molecules and solids were relaxed in rev-vdW-DF2 too, in cells and meshes of their own, and each method has one cutoff for them and the slab. Atoms count as bonded within 1.22 times the sum of their covalent radii plus 0.1 Å, and hollows of different stacking aren't told apart.", "search": "The learned potential PET-MAD began 18 scans and 40 guesses with the bonds half made, and refined the lowest, which it also tried at 24 other places. Another learned potential climbed from 32 copies of the lowest tops. DFT tried 3 of the lowest paths, and a lower one may exist. Moves between sites and conformers are taken to be faster than the step. One calculator jumped between all these structures, which is the likely cause of any warning on its trajectory's energy.", "known_errors": ["Against 15 barriers of small molecules on Ru, Rh, Ir and NiAl, derived from measurements (three are those of functionals that match molecular beams, one of them RPBE), the mean absolute error was 0.41 eV (46% of the mean size) in rev-vdW-DF2, 0.50 (55%) in r²SCAN+rVV10, 0.35 (39%) in optB88-vdW and 0.16 (18%) in RPBE. On average rev-vdW-DF2 put the 7 from the gas 0.56 eV (77%) too low, the 5 splittings on the surface 0.29 eV (31%) too low and the 3 recombinations 0.28 eV (22%) too high. In rev-vdW-DF2, 29 differences between them of over 0.2 eV (0.87 on average) were 58% off, and 86% had the right sign. So rev-vdW-DF2 missed our pass mark (0.2 eV and 25%, with differences under 50% off and 85% right in sign). RPBE met it. Trends between faces are barely tested. No measured case had a halogen, a precursor or a large ligand, or was on Mo or a silicide.", "In all 26 whole reactions that were checked against tabulated enthalpies (of metal halides, carbonyls and RuO₄), all four methods put the way from the gaseous precursor to the film too far uphill, by a mean 1.6 to 1.9 eV a molecule (47% to 57% of the mean size). Their spread doesn't show this error, and how it's shared among the steps is unknown.", "A random 162 steps were searched again on PET-MAD alone, about three times as hard and from another seed. In rev-vdW-DF2 its top was over 0.1 eV lower (about 14% of a typical barrier) in 24, and that much higher in 11. Only 10 of the lower ones were converged saddles that lead to the products, and those were at most 0.5 eV lower.", "As a test of the program alone, VASP made r²SCAN+rVV10 single points on the same structures for 1099 steps of smaller fragments without spin. Its barriers differed from our DFT code's by a mean 0.004 eV (0.6% of their mean size), and by at most 0.03."], "outcome": "The top is a saddle that was converged on DFT's forces, with a negative curvature along its mode. DFT relaxations from its two sides gave the structures before and after it. Those could stop at 0.05 eV/Å, so either may be a shelf and no true minimum.", "top_above_the_reactants_eV": {"rev-vdW-DF2": 0.25, "r²SCAN+rVV10": 0.31, "optB88-vdW": 0.25, "RPBE": 0.23, "range": "0.08 eV, 31% of their mean size (0.06 eV without RPBE)"}, "top_above_the_free_molecule_eV": {"rev-vdW-DF2": -2.83, "r²SCAN+rVV10": -2.97, "optB88-vdW": -2.92, "RPBE": -1.63, "range": "1.34 eV, 52% of their mean size (0.14 eV without RPBE)", "signs": "agree"}, "reaction_energy_eV": {"rev-vdW-DF2": -0.15, "r²SCAN+rVV10": -0.16, "optB88-vdW": -0.1, "RPBE": -0.23, "range": "0.13 eV, 81% of their mean size (0.06 eV without RPBE)", "signs": "agree"}, "rates": {"about": "By transition-state theory, at kT/h over the highest in free energy of the top and the two sides, with no tunnelling, diffusion or count of equivalent paths. Where two fragments meet, a constant is per site, and is to be multiplied by both coverages. The adsorbate's atoms vibrate harmonically on a rigid slab, with imaginary modes and those under 50 cm⁻¹ raised to that, which understates the entropy of what is loosely bound.", "°C": [200, 300, 400], "forward": {"rev-vdW-DF2_zero_point_change_to_the_top_eV": -0.02, "rev-vdW-DF2_prefactor_over_the_top_at_300_°C_per_s": "6.5e+12", "log10_rate_constant_per_s": {"rev-vdW-DF2": [10.3, 10.7, 11.1], "r²SCAN+rVV10": [9.7, 10.2, 10.6], "optB88-vdW": [10.3, 10.8, 11.1], "RPBE": [10.5, 10.9, 11.2], "range": [0.8, 0.7, 0.6], "range_without_RPBE": [0.6, 0.6, 0.5]}}, "backward": {"rev-vdW-DF2_zero_point_change_to_the_top_eV": -0.01, "rev-vdW-DF2_prefactor_over_the_top_at_300_°C_per_s": "3.4e+12", "log10_rate_constant_per_s": {"rev-vdW-DF2": [8.3, 9.1, 9.6], "r²SCAN+rVV10": [7.6, 8.5, 9.1], "optB88-vdW": [8.9, 9.5, 10.0], "RPBE": [7.7, 8.5, 9.1], "range": [1.3, 1.0, 0.9], "range_without_RPBE": [1.3, 1.0, 0.9]}}, "from_the_gas": {"about": "Of an ideal gas that is trapped at every collision, and then either leaves or takes this step, on 15 sites a nm².", "collisions_per_site_and_s_at_10_Pa": [6800.0, 6200.0, 5700.0], "log10_chance_per_collision": {"rev-vdW-DF2": [0.0, 0.0, 0.0], "r²SCAN+rVV10": [0.0, 0.0, 0.0], "optB88-vdW": [0.0, 0.0, 0.0], "RPBE": [0.0, 0.0, 0.0], "range": [0.0, 0.0, 0.0], "range_without_RPBE": [0.0, 0.0, 0.0]}}}, "in_rev-vdW-DF2": {"apart": {"Al(N(CH3)2)Cl2*": "Al to 2 Al; N to 1 Al; Cl to 1 Al", "Al(N(CH3)2)Cl*": "Al to 4 Al; N to 1 Al", "Cl*": "Cl to 2 Al"}, "along_the_path": {"before": {"eV_against_the_top_on_the_structures_mesh": -0.25, "parting_Al1–Cl12_Å": 2.38, "bonded": "Al to 2 Al; N to 1 Al; Cl to 1 Al"}, "top": {"eV_against_the_top_on_the_structures_mesh": 0.0, "parting_Al1–Cl12_Å": 3.31, "bonded": "Al to 2 Al; N to 1 Al; Cl to 1 Al"}, "after": {"eV_against_the_top_on_the_structures_mesh": -0.29, "parting_Al1–Cl12_Å": 4.98, "bonded": "Al to 4 Al; N to 1 Al; Cl to 1 Al"}}, "at_the_top": {"bonds_to_the_slab_Å": {"Al1–Al(s)": [2.49, 3.04], "N6–Al(s)": [2.03], "Cl12–Al(s)": [2.22]}, "own_bonds_Å": {"Al1–N6": 1.98, "C2–N6": 1.49, "N6–C7": 1.49, "Al1–Cl11": 2.13}, "bader_charge_e": -1.57, "bader_charges_e": {"Al1": 1.0, "C2": 0.27, "N6": -1.51, "C7": 0.27, "Cl11": -0.81, "Cl12": -0.85}, "work_function_eV": {"clean": 4.22, "with_it": 4.47}, "largest_move_of_a_slab_atom_Å": 0.15, "wavenumbers_cm-1": "68i 48 64 68 79 105 131 181 195 213 247 261 270 284 333 471 493 532 869 995 1069 1074 1135 1190 1380 1406 1408 1427 1429 1447 2894 2899 2952 2969 2980 2985", "structure_Å": "Al1 0.00 0.00 2.31; C2 0.82 2.70 2.85; H3 -0.17 3.00 2.45; H4 1.52 3.54 2.70; H5 0.70 2.52 3.93; N6 1.31 1.47 2.17; C7 2.59 1.10 2.85; H8 3.00 0.17 2.43; H9 3.33 1.91 2.73; H10 2.41 0.93 3.92; Cl11 -0.60 -0.15 4.35; Cl12 2.24 -2.45 2.32; Al(s) -0.20 -0.88 -0.01; Al(s) 1.47 1.57 0.15; Al(s) 2.28 -2.40 0.10"}}, "notes": ["No barrier was sought between the gas and its adsorbed state."], "run_times": ["a search for a fragment's poses with the learned potential PET-MAD (96 atoms): 432 s on 16 vCPUs (AMD EPYC).", "a search for a step's saddles with the learned potential PET-MAD (96 atoms): 527 s on 16 vCPUs (AMD EPYC).", "rev-vdW-DF2 search for a saddle and its ends in our DFT code, with the learned potential PET-MAD choosing the steps, 2 runs (96 atoms): 556 to 736 s each on 16 vCPUs (AMD EPYC, Intel Xeon).", "rev-vdW-DF2 relaxation of a slab in our DFT code (84 atoms): 53 s on 16 vCPUs (Intel Xeon).", "rev-vdW-DF2 single point on a slab in our DFT code, with a search for lower electronic states, 3 runs (84 to 96 atoms): 25 to 516 s each on 16 vCPUs (AMD EPYC, Intel Xeon).", "r²SCAN+rVV10 single point on a slab in our DFT code, with a search for lower electronic states, 2 runs (84 to 96 atoms): 125 to 214 s each on 16 vCPUs (AMD EPYC, Intel Xeon).", "optB88-vdW single point on a slab in our DFT code, with a search for lower electronic states, 2 runs (84 to 96 atoms): 37 to 64 s each on 16 vCPUs (AMD EPYC).", "RPBE single point on a slab in our DFT code, with a search for lower electronic states, 2 runs (84 to 96 atoms): 35 to 58 s each on 16 vCPUs (AMD EPYC, Intel Xeon).", "searches for saddles and their ends with a learned potential, and not DFT (96 atoms): 14 s on one shared H100.", "rev-vdW-DF2 force constants of an adsorbate by finite differences in our DFT code, 2 runs (96 atoms): 463 to 474 s each on 16 vCPUs (AMD EPYC)."]}